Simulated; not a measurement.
{"material": "amorphous Zn₀.₆Hf₀.₄O₁.₄ on Si", "family": "amorphous insulators on silicon, germanium and other cubic channels", "design": {"channel": "Si", "host": "Zn", "guest": "Hf", "share": 0.4, "nitrogen": 0}, "what": "one cell of amorphous Zn₀.₆Hf₀.₄O₁.₄", "formula": "Hf20Zn30O70", "method": "Quenched from the melt with the learned potential PET-MAD, which also gave the vibrations, and relaxed with its cell in r²SCAN (our DFT code). The gap with vibrations is from one snapshot, so its difference from the gap at rest is noisy. A gap is at Γ. It passes over one filled level for every 20 anions, and up to as many empty ones that are spread over fewer than ten atoms. The optical permittivity is from r²SCAN in VASP.", "check_against_measurements": {"summary": "This method failed its check, against internal photoemission from one group on 12 channels and photoemission from seven groups on silicon. Between channels, a change in the insulator's conduction edge over the channel's valence edge was 0.68 eV off (root mean square), where 0.5 was allowed and predicting no change gives 0.70. A change of insulator was 0.69 eV off for electrons, against 0.64, and 0.87 for holes, against 0.92. Without silica, both were about twice as far off as predicting no change. Against internal photoemission, the conduction edges of insulators other than silica lay 0.5 eV too low on silicon, on average, and 0.5 eV too high on germanium. Barriers for holes were 0.7 eV too high on average, and Al₂O₃'s and HfO₂'s on silicon 0.9 to 2.3 eV too high. Nine of the alloy channels weren't compared, SiGe among them. The channel's gap, which the barrier for electrons subtracts, is unchecked, as are the density, the permittivity and the bonds.", "properties": {}}, "caveats": ["By our own rule, a cell is partly crystallised if its cations' strongest Bragg peak is over half a perfect crystal's. Glassy ones have 0.15 to 0.4 of it, and some lie between.", "The hybrid's gaps of these glasses can miss those of real films by about 2 eV either way. Silica's is 9.9 eV against a measured 8.9 (Afanas'ev and Stesmans, 2000)."], "quench_ps": 15.3, "partly_crystallised": false, "density_g_cm3": 7.629, "optical_permittivity_zz": 4.159, "gap_ev": {"r2scan": 2.914, "hse06": 4.085, "dielectric_dependent_pbe0": 4.73, "dielectric_dependent_pbe0_with_vibrations": 4.479}, "cations": {"Hf": {"anions_around": 6.5, "median_bond_angstrom": 2.118}, "Zn": {"anions_around": 4.167, "median_bond_angstrom": 1.988}}, "largest_force_left_ev_angstrom": 0.042, "structure_from_learned_potential": {"lattice_angstrom": [[11.319, 0.0, 0.0], [0.0, 11.319, 0.0], [0.0, 0.0, 11.319]], "sites_fractional": [["O", 0.2862, 0.2225, 0.9384], ["Hf", 0.2829, 0.0691, 0.3784], ["O", 0.672, 0.3069, 0.578], ["O", 0.2859, 0.6919, 0.8394], ["Hf", 0.7546, 0.0136, 0.089], ["O", 0.8772, 0.3973, 0.8448], ["Hf", 0.7168, 0.5165, 0.1677], ["Zn", 0.1836, 0.6288, 0.3621], ["O", 0.865, 0.8766, 0.1232], ["Hf", 0.8813, 0.062, 0.5889], ["O", 0.7622, 0.4174, 0.3305], ["O", 0.5729, 0.6764, 0.8713], ["O", 0.2927, 0.7106, 0.2277], ["Zn", 0.9839, 0.0711, 0.8512], ["O", 0.7704, 0.7098, 0.668], ["O", 0.2214, 0.912, 0.4588], ["O", 0.9934, 0.3166, 0.3134], ["O", 0.5805, 0.0258, 0.663], ["Zn", 0.8005, 0.9607, 0.3642], ["Zn", 0.9613, 0.8466, 0.9889], ["O", 0.1623, 0.9811, 0.0279], ["O", 0.6781, 0.9484, 0.2497], ["O", 0.321, 0.436, 0.2192], ["O", 0.6453, 0.9201, 0.9524], ["O", 0.9253, 0.2374, 0.5476], ["Hf", 0.9403, 0.4854, 0.3659], ["Zn", 0.8412, 0.2813, 0.9661], ["Zn", 0.1542, 0.1488, 0.0269], ["Hf", 0.1576, 0.9654, 0.618], ["Hf", 0.2175, 0.8637, 0.8739], ["O", 0.8444, 0.7313, 0.904], ["Zn", 0.9774, 0.1404, 0.3078], ["O", 0.708, 0.523, 0.9927], ["Hf", 0.1021, 0.2555, 0.5992], ["Zn", 0.6465, 0.7821, 0.2858], ["O", 0.5578, 0.0745, 0.1124], ["O", 0.1844, 0.3562, 0.4793], ["Zn", 0.2868, 0.448, 0.7593], ["O", 0.1862, 0.4589, 0.9091], ["Zn", 0.5464, 0.0544, 0.2839], ["O", 0.3597, 0.8531, 0.9985], ["O", 0.4641, 0.0386, 0.4411], ["O", 0.0426, 0.8957, 0.8297], ["Zn", 0.6912, 0.7508, 0.9855], ["O", 0.3186, 0.9523, 0.2458], ["Zn", 0.4195, 0.6985, 0.9439], ["O", 0.6206, 0.3424, 0.1408], ["Zn", 0.0008, 0.3603, 0.134], ["O", 0.4871, 0.7624, 0.6451], ["Hf", 0.5487, 0.2279, 0.0133], ["Zn", 0.1286, 0.6209, 0.8823], ["O", 0.1495, 0.1464, 0.2904], ["O", 0.443, 0.5311, 0.7037], ["O", 0.8389, 0.13, 0.1988], ["O", 0.8655, 0.49, 0.5368], ["Zn", 0.5442, 0.3771, 0.7069], ["Zn", 0.9037, 0.752, 0.2286], ["O", 0.7323, 0.0646, 0.4886], ["O", 0.07, 0.8139, 0.2628], ["O", 0.2083, 0.5474, 0.6481], ["O", 0.3479, 0.2424, 0.3548], ["O", 0.8758, 0.5864, 0.235], ["Hf", 0.1874, 0.3321, 0.3], ["Zn", 0.3532, 0.8162, 0.3669], ["O", 0.9537, 0.0173, 0.4224], ["O", 0.8066, 0.9462, 0.7105], ["O", 0.8517, 0.004, 0.9308], ["Zn", 0.8259, 0.5572, 0.8726], ["Zn", 0.7961, 0.6625, 0.5026], ["O", 0.2219, 0.1208, 0.5443], ["Hf", 0.6955, 0.0436, 0.8146], ["Zn", 0.4022, 0.5938, 0.1852], ["Hf", 0.3237, 0.6764, 0.6489], ["O", 0.4126, 0.2647, 0.1224], ["O", 0.5217, 0.7924, 0.3988], ["O", 0.2364, 0.2883, 0.7196], ["O", 0.5459, 0.5289, 0.2557], ["Zn", 0.5295, 0.8961, 0.548], ["O", 0.0133, 0.2148, 0.94], ["O", 0.3214, 0.6649, 0.4653], ["Hf", 0.8323, 0.354, 0.6679], ["Zn", 0.0416, 0.5584, 0.6156], ["O", 0.4804, 0.349, 0.8883], ["Hf", 0.5858, 0.1527, 0.531], ["Zn", 0.0164, 0.825, 0.4284], ["O", 0.6736, 0.6949, 0.1469], ["O", 0.225, 0.8203, 0.6855], ["O", 0.8457, 0.3777, 0.108], ["Zn", 0.0548, 0.3589, 0.853], ["O", 0.2642, 0.0184, 0.7763], ["O", 0.5055, 0.1052, 0.8763], ["O", 0.9956, 0.8788, 0.594], ["O", 0.4059, 0.5399, 0.0203], ["O", 0.6874, 0.4755, 0.7375], ["O", 0.4518, 0.2414, 0.6407], ["O", 0.0209, 0.3886, 0.6839], ["O", 0.1562, 0.3119, 0.1132], ["Hf", 0.9096, 0.7942, 0.7416], ["Hf", 0.2013, 0.8493, 0.1515], ["Hf", 0.6077, 0.637, 0.6946], ["Zn", 0.3533, 0.3304, 0.5212], ["O", 0.0055, 0.6423, 0.7634], ["O", 0.0406, 0.0964, 0.6862], ["O", 0.1238, 0.7559, 0.0033], ["O", 0.7135, 0.1705, 0.9653], ["O", 0.633, 0.5944, 0.515], ["O", 0.8176, 0.7845, 0.3854], ["O", 0.5931, 0.2177, 0.3483], ["Hf", 0.4837, 0.3489, 0.2735], ["Hf", 0.3562, 0.1668, 0.7875], ["O", 0.794, 0.1757, 0.7294], ["O", 0.4731, 0.4247, 0.4436], ["Hf", 0.3065, 0.3816, 0.0338], ["Zn", 0.6571, 0.4323, 0.464], ["Zn", 0.4843, 0.9636, 0.0004], ["Zn", 0.4869, 0.6087, 0.4238], ["Zn", 0.5567, 0.5019, 0.9283], ["Zn", 0.7519, 0.2662, 0.2472], ["O", 0.1069, 0.4977, 0.2886], ["O", 0.0259, 0.6385, 0.457]]}, "structure_after_r2scan": {"lattice_angstrom": [[11.262, -0.145, 0.101], [-0.145, 11.255, 0.023], [0.101, 0.023, 11.424]], "sites_fractional": [["O", 0.2837, 0.2251, 0.9402], ["Hf", 0.2783, 0.0663, 0.3779], ["O", 0.6705, 0.3054, 0.5785], ["O", 0.2847, 0.6953, 0.8354], ["Hf", 0.7573, 0.0134, 0.0893], ["O", 0.8737, 0.3925, 0.846], ["Hf", 0.7242, 0.5156, 0.1655], ["Zn", 0.1829, 0.6308, 0.354], ["O", 0.873, 0.8841, 0.1268], ["Hf", 0.8777, 0.06, 0.5878], ["O", 0.7626, 0.4149, 0.3321], ["O", 0.5719, 0.6753, 0.8684], ["O", 0.2955, 0.7084, 0.223], ["Zn", 0.9845, 0.07, 0.8498], ["O", 0.7721, 0.7083, 0.6671], ["O", 0.2071, 0.9103, 0.4581], ["O", 0.9935, 0.3168, 0.3203], ["O", 0.5756, 0.0249, 0.6657], ["Zn", 0.7971, 0.9564, 0.3674], ["Zn", 0.9619, 0.8448, 0.9895], ["O", 0.1664, 0.9817, 0.0271], ["O", 0.6788, 0.9487, 0.2494], ["O", 0.3221, 0.4337, 0.2218], ["O", 0.6426, 0.9187, 0.9591], ["O", 0.9236, 0.2365, 0.5496], ["Hf", 0.9379, 0.4832, 0.3703], ["Zn", 0.8527, 0.2807, 0.9819], ["Zn", 0.1467, 0.1503, 0.0309], ["Hf", 0.1546, 0.9669, 0.6222], ["Hf", 0.2199, 0.867, 0.8718], ["O", 0.8451, 0.7302, 0.9057], ["Zn", 0.9731, 0.1417, 0.3038], ["O", 0.7038, 0.5216, 0.993], ["Hf", 0.1003, 0.2572, 0.5993], ["Zn", 0.6497, 0.7779, 0.2843], ["O", 0.5578, 0.0767, 0.1158], ["O", 0.1847, 0.3589, 0.4772], ["Zn", 0.2836, 0.449, 0.7584], ["O", 0.1844, 0.4594, 0.9106], ["Zn", 0.545, 0.0498, 0.2857], ["O", 0.3571, 0.8501, 0.9996], ["O", 0.4587, 0.0346, 0.4437], ["O", 0.0476, 0.8974, 0.8247], ["Zn", 0.6881, 0.7484, 0.984], ["O", 0.3201, 0.9499, 0.2475], ["Zn", 0.416, 0.6966, 0.9398], ["O", 0.6302, 0.3369, 0.145], ["Zn", 0.0175, 0.4126, 0.1436], ["O", 0.4904, 0.7606, 0.6436], ["Hf", 0.5551, 0.2288, 0.0139], ["Zn", 0.1265, 0.6206, 0.8803], ["O", 0.1481, 0.1427, 0.2878], ["O", 0.4406, 0.5286, 0.7024], ["O", 0.8392, 0.1379, 0.1927], ["O", 0.8646, 0.4907, 0.5392], ["Zn", 0.5434, 0.375, 0.7073], ["Zn", 0.9046, 0.7569, 0.2319], ["O", 0.7279, 0.0601, 0.4898], ["O", 0.0743, 0.812, 0.2608], ["O", 0.2061, 0.5481, 0.6498], ["O", 0.346, 0.2395, 0.3536], ["O", 0.878, 0.5892, 0.2425], ["Hf", 0.1858, 0.3277, 0.3006], ["Zn", 0.3558, 0.8145, 0.3614], ["O", 0.9509, 0.0173, 0.4214], ["O", 0.8024, 0.944, 0.7125], ["O", 0.8513, 0.9981, 0.9287], ["Zn", 0.8288, 0.5529, 0.8772], ["Zn", 0.7977, 0.6621, 0.503], ["O", 0.2168, 0.1213, 0.5411], ["Hf", 0.6937, 0.0415, 0.8174], ["Zn", 0.4066, 0.5919, 0.1838], ["Hf", 0.323, 0.6789, 0.6447], ["O", 0.4158, 0.2689, 0.1183], ["O", 0.5225, 0.791, 0.396], ["O", 0.2341, 0.2872, 0.7205], ["O", 0.5492, 0.5265, 0.2516], ["Zn", 0.5289, 0.895, 0.5455], ["O", 0.014, 0.212, 0.9382], ["O", 0.32, 0.6665, 0.4628], ["Hf", 0.8294, 0.3521, 0.6722], ["Zn", 0.0403, 0.561, 0.6141], ["O", 0.4871, 0.3433, 0.8841], ["Hf", 0.5826, 0.1496, 0.5341], ["Zn", 0.0324, 0.8332, 0.4272], ["O", 0.6835, 0.6943, 0.1458], ["O", 0.233, 0.8257, 0.6817], ["O", 0.8641, 0.4009, 0.1], ["Zn", 0.0535, 0.3576, 0.8515], ["O", 0.2639, 0.0236, 0.7764], ["O", 0.5048, 0.1036, 0.881], ["O", 0.9924, 0.8782, 0.5937], ["O", 0.4054, 0.5389, 0.0189], ["O", 0.6876, 0.4746, 0.7372], ["O", 0.448, 0.2402, 0.6393], ["O", 0.0192, 0.3885, 0.6844], ["O", 0.1524, 0.3133, 0.1157], ["Hf", 0.908, 0.7942, 0.7432], ["Hf", 0.2051, 0.8475, 0.146], ["Hf", 0.6072, 0.6346, 0.6932], ["Zn", 0.3523, 0.3286, 0.5204], ["O", 0.004, 0.6434, 0.7622], ["O", 0.0364, 0.0969, 0.6854], ["O", 0.1211, 0.7553, 0.0008], ["O", 0.7193, 0.1688, 0.9667], ["O", 0.6313, 0.5937, 0.5158], ["O", 0.8114, 0.7824, 0.3846], ["O", 0.5905, 0.2147, 0.3511], ["Hf", 0.4847, 0.3468, 0.2717], ["Hf", 0.3583, 0.1718, 0.7927], ["O", 0.788, 0.1737, 0.7277], ["O", 0.473, 0.4241, 0.44], ["Hf", 0.3033, 0.3806, 0.0353], ["Zn", 0.6545, 0.4312, 0.4655], ["Zn", 0.4819, 0.9653, 0.0068], ["Zn", 0.4874, 0.6079, 0.423], ["Zn", 0.555, 0.5015, 0.9251], ["Zn", 0.7469, 0.2595, 0.2592], ["O", 0.104, 0.4986, 0.2744], ["O", 0.0313, 0.6357, 0.4535]]}, "run_times": ["r²SCAN and HSE06 on the channel's crystal in our DFT code (8 atoms): 26 s on 16 vCPUs (Intel Xeon).", "melt, quench and vibrations of the glass with PET-MAD, 6 runs (120 atoms): 1,424 to 3,411 s each on 4 vCPUs (AMD EPYC, Intel Xeon).", "r²SCAN relaxation of the glass in our DFT code, 6 runs (120 atoms): 256 to 557 s each on 16 vCPUs (AMD EPYC, Intel Xeon).", "levels of the glass in our DFT code, once with HSE06 and twice with dielectric-dependent PBE0, 6 runs (120 atoms): 662 to 1,218 s each on 16 vCPUs (AMD EPYC, Intel Xeon).", "melt and quench of the insulator on the channel with PET-MAD, 10 runs (236 atoms): 957 to 4,387 s each on 16 vCPUs (AMD EPYC, Intel Xeon).", "r²SCAN relaxation of the stack in our DFT code, 10 runs (236 atoms): 171 to 645 s each on 16 vCPUs (AMD EPYC, Intel Xeon)."]}